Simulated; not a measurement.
{"formula": "LaTaO4", "space_group": "P2_1/c", "property": "point defect", "of": {"defect": "Ti on Ta's site"}, "method": {"name": "r²SCAN supercell at one k-point, searched from several starting structures in PBEsol, relaxed in VASP, given its energies by single points in our DFT code, corrected for its size, and set against HSE06's band edges", "program": "VASP 6.6.1 for the supercells' structures, with our DFT code for their energies, our DFT code for the band edges and the permittivity, and pydefect 0.10.1 for the correction", "known_error": "Twenty-four acceptors' levels were 0.26 eV from measured ones on average, and mostly too deep; formation energies were 0.5 eV off for Schottky and Frenkel pairs, nearly all in halides, and a like calculation of neutral oxygen vacancies was 0.8 eV off. All those tests but the oxygen vacancies' had VASP's energies for the supercells, and not our DFT code's. The cells weren't relaxed again in our DFT code, which would usually change the energies only slightly."}, "notes": ["Charges from +3 to −2 were calculated, in a supercell of 48 atoms whose images lie 9.5 Å apart. There, at one mean-value k-point, away from Γ, VASP relaxed 17 defect structures with PBEsol, and then, with r²SCAN, the best at each charge that the defect held. A relaxation stops, often at its first step in the second functional, once it is predicted to gain under 4 meV more in the first or 8 meV in the second, and that gain is counted. One that runs out of steps may have up to 50 meV left. The size correction (after Kumagai and Oba) uses a static permittivity of 28 to 120 by axis.", "Where Ti has a partly filled d or f shell, its levels are less sure, since r²SCAN misplaces such a shell.", "This Ti has no valence electron left to give once the defect's charge is −1, so at +1 the further holes are on the host's atoms. Only the nearest neighbours are listed, so longer bonds may be left out. In such a compound of Ta, HSE06's gap may be too wide as well as too narrow, and the levels' depths err with it. The edges' error also passes into the formation energies of charged states, and of those with a shallow or localised carrier.", "The remaining notes are on the crystal's structure and ground state.", "In a wide-gap oxide of Ti, V, Nb, Ta, Mo or W, the gap in r²SCAN is typically 0 to 15% below the measured edge of absorption, by our tests."], "values": {"host_band_gap_eV": 5.03, "stable_charges": [2, 1, -1, -2], "transition_levels": [{"charges": "+2/+1", "above_valence_band_eV": null, "below_conduction_band_eV": null}, {"charges": "+1/-1", "above_valence_band_eV": 1.18, "below_conduction_band_eV": 3.84}, {"charges": "-1/-2", "above_valence_band_eV": 4.44, "below_conduction_band_eV": 0.59}], "formation_energy_with_fermi_level_at_valence_band_top_eV": {"+2": null, "+1": null, "-1": 2.85, "-2": 7.28}, "formation_energy_with_fermi_level_in_mid_gap_eV": 0.33, "growth_for_these_energies": {"favours_the_defect": "most", "chemical_potentials_from_elements_at_0_K_eV": {"Ti": -7.96, "Ta": -8.52}, "in_equilibrium_with": ["O₂ gas at 1000 K and 1 bar", "solid La₂Ti₂O₇ from the Materials Project"]}, "unpaired_electrons": {"+2": null, "+1": null, "-1": 0, "-2": 1}}, "structure": {"cell": {"a": 7.67, "b": 5.576, "c": 7.822, "beta": 101.4}, "sites": [["La", "4e", 0.1552, 0.2275, 0.4027], ["Ta", "4e", 0.3329, 0.7344, 0.197], ["O", "4e", 0.1183, 0.5171, 0.1686], ["O", "4e", 0.1649, -0.01, 0.1368], ["O", "4e", 0.332, 0.6662, 0.9479], ["O", "4e", 0.4474, 0.083, 0.7894]], "relaxed_in": "r²SCAN", "starting_structure": "a measured one from the Crystallography Open Database"}, "ground_state": {"method": "r²SCAN", "program": "our DFT code", "energy_above_hull_meV_per_atom": 0, "magnetic_order": "none"}, "notes_on_the_results": {"notes": ["Aligned by the mean electrostatic potential, HSE06's valence-band top lies 0.71 eV below r²SCAN's, and its conduction-band bottom 0.35 eV above r²SCAN's, whose gap is 3.97 eV with the supercell's settings. These values leave out spin–orbit coupling, which narrows the ground state's gap by 0.05 eV. Unless it is said below, a deep level stays put while those edges move, so its depth changes by that edge's shift.", "The formation energies and levels are from single points in our DFT code with r²SCAN, at the same k-point, on the structures that VASP relaxed: the perfect cell's and the defect's at charges of +3, +2, +1, 0, −1 and −2, and also as the trapped hole distorts it. The elements' energies are our DFT code's too, as the chemical potentials are. The structures, the spins, the orbitals that decide which states count and the relaxation that follows a capture are VASP's. So are r²SCAN's own gap and band edges above.", "The level (+1/−1) takes more than one electron at once (negative U), and there the charge 0 lies 0.25 eV higher with its hole self-trapped (and its self-interaction taken out).", "At a charge of −1, it has 6 O at 1.84 to 2.10 Å, where Ta had 6 O at 1.92 to 2.04 Å. At a charge of −2, with one unpaired electron and 61% of the atoms' spin on one Ti, it has 6 O at 1.89 to 2.13 Å, where Ta had 6 O at 1.92 to 2.04 Å. At a charge of +1, it has 6 O at 1.80 to 2.07 Å, where Ta had 6 O at 1.92 to 2.04 Å, and lies 0.3 Å off the site, and one O atom has moved 1.1 Å off its site, and two O have formed a bond of 1.49 Å. At a charge of +2, with one unpaired electron and 77% of the atoms' spin on three O, it has 6 O at 1.79 to 2.10 Å, where Ta had 6 O at 1.92 to 2.04 Å, and lies 0.4 Å off the site, and one O atom has moved 1.1 Å off its site, and two O have formed a bond of 1.41 Å.", "The following capture's numbers are only for information, and aren't settled, since one of its two states is never stable. At a charge of 0 the defect can capture an electron from the conduction-band bottom, which frees 4.09 eV. The atoms then move, by 2.9 amu^½ Å in mass-weighted distance, and give 1.23 eV to phonons, so the emission peaks at 2.86 eV. Of that relaxation, 0.39 eV is the correction for the cell's size, mostly for the ions' polarisation beyond it. The motion and its forces are only those within the cell. By the forces that set off that motion, the phonons' mean energy is 52 meV, and so the Huang–Rhys factor is 24. That makes the band 0.59 eV wide at half its height in the cold, and 0.68 eV at 300 K. The two states' parabolas cross 1.7 eV up, which is the classical barrier to capture without light. Any error in HSE06's gap passes into these energies. This capture is at the level (0/−1), 0.93 eV above the valence-band top and 4.09 eV below the conduction-band bottom. That isn't among the levels above, since the state at a charge of 0 misses being stable by 0.25 eV where it comes nearest. In that state the hole traps itself. 65% of its orbital is on one O, with 14% on another O nearby. The first O's bond to Ti, of 1.95 Å, lengthens by 0.24 Å, its bond to Ta, of 1.99 Å, lengthens by 0.14 Å, and its bond to La, of 2.80 Å, shortens by 0.11 Å. The O moves 0.18 Å relative to those neighbours.", "With the Fermi level at the valence-band top, the formation energy is 1.91 eV at a charge of 0. By these runs that charge is never stable.", "O₂ is taken as no richer than at 1000 K and 1 bar, and all else is at 0 K. With the Fermi level near enough to the valence-band top, or less than 2.18 eV below the conduction-band bottom, its energy is below zero, so it would form until it had pushed the Fermi level back.", "With two or more holes, this defect may have a lower structure than the search found, since two O atoms can then bond, and not every pair was tried. So the values that this is likeliest to change aren't given, and the others are for the structures that were found."]}, "run_times": {"this_property": ["Our DFT code, r²SCAN single point, 9 runs: from 9 s (24 atoms, 32 k-points) to 57 s (48 atoms, 1 k-point, spin-polarised, charged cell) on 4 vCPUs, summing to 5.0 min.", "Our DFT code, HSE06 single point with band energies (24 atoms, 18 k-points, bands at 5 k-points): 2.4 min on 16 vCPUs (AMD EPYC).", "Our DFT code, r²SCAN single point with band energies, 2 runs (24 atoms, 54 k-points): 18 s (bands at 4 k-points) and 23 s (bands at 12 k-points) on 4 vCPUs (Intel Xeon).", "Our DFT code, r²SCAN DFPT Γ-point phonons, permittivity and Born charges with their ground state (24 atoms, 32 k-points, further k-points of its own for the field's response): 7.3 min on 4 vCPUs (Intel Xeon Platinum 8488C).", "Our DFT code, r²SCAN DFPT Γ-point phonons with their ground state (24 atoms, 120 k-points): 90 s on 16 vCPUs (AMD EPYC).", "pydefect, finite-size charge corrections, 29 runs: 2 to 4 s each on 4 vCPUs, summing to 71 s.", "Its runs, timed or not, include those on the perfect crystal, and any on an element, but not those behind its hull of competing phases."]}}